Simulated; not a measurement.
{"formula": "Mg4Al3", "space_group": "P6_3/m", "property": "optical response and colour of a metal", "method": {"name": "r²SCAN", "program": "dft", "known_error": "In our tests on 21 metals, its reflectance near 633 nm missed the measured one by 4 percentage points in the median, but by 19 to 28 in copper, TiN and AuAl₂, and in an earlier test by 38 in VN."}, "notes": ["The spectrum is that of independent particles, without local fields or spin–orbit coupling. The free electrons' damping isn't calculated, but taken as 0.1 eV. The transitions between bands are smeared by 0.1 eV, and their lifetimes, which would smooth peaks and dips, are left out.", "A reflectance is a flat surface's at normal incidence, and the colour is that of its mirror reflection in daylight. They and ε are means over polarisations. The film is free-standing and has that mean ε, and the sunlight is AM1.5G. The sphere is far smaller than the wavelength, and a value for a range is a mean over photon energy.", "The lowest plasmon is taken as the first energy at which ε₁ rises through zero with an ε₂ under 2, or under 5 if that zero is sharp. The strongest peak of energy loss can lie far higher. Over 8 eV ε₁ often grazes zero, so the plasmon can be many eV wide, and another zero could have counted. Its energy hasn't been tested against measurement."], "caution": "The crystal's structure or ground state is in some doubt; see the notes after the results.", "values": {"unscreened_plasma_energy_of_free_electrons_eV": 6.82, "least_unscreened_plasma_energy_over_polarisations_eV": 6.75, "polarisation_of_plasmon_and_onset": "none, as they are those of the mean ε", "lowest_plasmon_eV": 13.02, "interband_onset_eV": null, "reflectance_percent": {"450 nm": 88, "550 nm": 88, "633 nm": 88, "650 nm": 89}, "permittivity_at_633_nm": {"ε1": -38, "ε2": 16}, "interband_ε2": {"0.5 eV": 213, "0.75 eV": 114, "1 eV": 61, "1.25 eV": 46, "1.5 eV": 31, "2 eV": 15, "3 eV": 4.9, "5 eV": 1.0}, "plasmonic_quality_−ε1/ε2_at_633_nm": 2.3, "colour_CIELAB": {"L*": 95, "a*": 0, "b*": 0, "C*": 0}, "sunlight_absorbed_by_an_opaque_piece_percent": 11, "daylight_through_a_10_nm_film_percent": 15, "width_of_hyperbolic_range_eV": 0.0, "absorption_of_a_small_sphere_in_water_um2_per_um3": {"400 to 700 nm": 4.4, "700 to 1350 nm": 1.1}, "mean_interband_ε2_from_800_to_2500_nm": 80}, "structure": {"cell": {"a": 7.988, "c": 4.92}, "sites": [["Mg", "2c", "1/3", "2/3", 0.25], ["Mg", "6h", 0.0366, 0.2403, 0.25], ["Al", "6h", 0.4835, 0.3869, 0.25]], "relaxed_in": "r²SCAN", "starting_structure": "a calculated one from the Open Quantum Materials Database"}, "ground_state": {"method": "r²SCAN", "program": "dft", "energy_above_hull_meV_per_atom": 59, "magnetic_order": "none"}, "notes_on_the_results": {"notes": ["The free electrons' plasma energy is 6.82 eV (6.7 across c and 7.0 along c). With the transitions between bands, the lowest plasmon lies at 13.02 eV, where the mean ε₁ rises through zero and ε₂, with the free electrons' part, is 0.06.", "The mean ε₂ of the transitions between bands is already over 1 at 0.3 eV, the lowest energy that is looked at, so no onset is given. A clear window, in which it stays under 1 just above the plasmon, is looked for only where the plasmon lies under 5 eV.", "At 633 nm, depending on the polarisation, it reflects 87% across c and 91% along c, a contrast of 3 points by the unrounded values.", "The absorption of a small sphere of it in water has no strong, clear peak between 0.5 and 5 eV, but rises to 79 μm² per μm³ by 5 eV. The sphere's plasmon needs ε₁ near −3.5 and a small ε₂.", "The remaining notes are on the crystal's structure and ground state.", "Another structure of this formula, one from Alexandria in space group P6/mmm, lies 19 meV per atom below the crystal."]}, "run_times": {"this_property": ["r²SCAN single point with independent-particle optics (14 atoms, 324 k-points, 130 bands, k·p interpolation between the k-points): 57 s on 4 vCPUs (AMD EPYC)."]}}